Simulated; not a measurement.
{"formula": "Na3Ag2Cl6", "space_group": "R-3m", "property": "band gap", "method": {"name": "HSE06, without phonons or spin–orbit coupling", "program": "dft", "known_error": "In our tests HSE06 and r²SCAN disagreed on which magnets are half-metals, as on Co₂MnSi and Co₂FeSi, and we have no test of one spin's gap against measurement."}, "notes": ["HSE06 exaggerates a metal's splitting of the spins, and can make a half-metal of one that really has no such gap, or no moments.", "The calculation keeps the crystal's symmetry, so it could miss a gap that needs orbitals or charges to order, or atoms to pair.", "The remaining notes are on the crystal's structure and ground state.", "Without a U, r²SCAN+rVV10 can turn an insulating oxide or halide with moments into a metal.", "r²SCAN+rVV10 can give a metal moments that are too large, or that the real one lacks, and can choose the wrong order."], "caution": "The crystal's structure or ground state is in some doubt; see the notes after the results.", "values": {"band_gap_eV": 0.0, "gap_of_one_spin_eV": 4.78, "sizes_of_the_largest_moments_within_atomic_spheres_μB": {"Cl": 0.23, "Ag": 0.2}}, "structure": {"cell": {"a": 3.928, "c": 54.03}, "sites": [["Na", "3a", 0, 0, 0], ["Na", "6c", 0, 0, 0.2738], ["Ag", "6c", 0, 0, 0.4543], ["Cl", "6c", 0, 0, 0.0891], ["Cl", "6c", 0, 0, 0.1909], ["Cl", "6c", 0, 0, 0.3631]], "relaxed_in": "r²SCAN+rVV10", "starting_structure": "a calculated one from the Alexandria database"}, "ground_state": {"method": "r²SCAN+rVV10", "program": "dft", "energy_above_hull_meV_per_atom": 46, "band_gap_eV": 0.0, "magnetic_order": "ferromagnetic", "kind_of_order_is_decided_in_this_method": false}, "notes_on_the_results": {"notes": ["It is a half-metal in HSE06: the majority spin has a gap of 4.78 eV, with the Fermi level about 0.4 eV above the gap's lower edge.", "In r²SCAN+rVV10 it isn't a half-metal.", "The remaining notes are on the crystal's structure and ground state.", "The magnetic order is undecided, since the lowest states are too close to rank with confidence.", "The Ag ions lie on a symmetry axis and, by a rough count from the net moment, may have their d level partly filled. Uniform strains that split it led to no clearly lower state, but no run started from a Jahn–Teller distortion that alternates from ion to ion. So r²SCAN+rVV10 could have missed a gap that needs such a distortion, or an order of the orbitals or charges."]}, "run_times": {"this_property": ["HSE06 single point with band energies (11 atoms, 100 k-points, bands at 6 k-points, spin-polarised): 91 min on 16 vCPUs (AMD EPYC).", "PBEsol+U single point (11 atoms, 16 k-points, spin-polarised): 7 s on 4 vCPUs (Intel Xeon Platinum 8124M).", "HSE06 single point (11 atoms, 100 k-points, spin-polarised): 74 min on 16 vCPUs (AMD EPYC).", "Together these used 44 vCPU-hours."]}}